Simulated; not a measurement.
{"formula": "Li4UO5", "space_group": "I4/m", "property": "point defect", "of": {"defect": "Li vacancy"}, "method": {"name": "HSE06 supercell at one k-point, with the atoms held where r²SCAN left them after a search in PBEsol, and corrected for its size", "program": "VASP 6.6.1, with our DFT code for the band gap and the permittivities, and pydefect 0.10.1 for the correction", "known_error": "This sort of defect wasn't checked systematically, but donors' levels deeper than 0.1 eV were 0.3 eV from measured ones on average, and anion vacancies' 0.5 eV; it binds localised holes less deeply than our study in r²SCAN, by up to 2 eV in the widest gaps."}, "notes": ["Charges from +1 to −1 were calculated, in a supercell of 80 atoms whose images lie 9.5 Å apart. There, at one mean-value k-point, away from Γ, VASP relaxed eight defect structures with PBEsol, and then, with r²SCAN, the best at each charge that the defect held. A relaxation stops, often at its first step in the second functional, once it is predicted to gain under 4 meV more in the first or 8 meV in the second, and that gain is counted. One that runs out of steps may have up to 50 meV left. The size correction (after Kumagai and Oba) uses a static permittivity of 13 to 22 by axis.", "Only the nearest neighbours are listed, so longer bonds may be left out.", "The remaining notes are on the crystal's structure and ground state.", "Where empty 5f levels set the gap, that in r²SCAN can be far narrower than a hybrid functional's, and we haven't tested it against measurement.", "With spin–orbit coupling a gap in r²SCAN is usually too narrow, so it needn't be nearer the real one than the gap without."], "caution": "Some of these results are doubtful; see the notes after them.", "values": {"host_band_gap_eV": 4.03, "stable_charges": null, "transition_levels": [{"charges": "+1/0", "above_valence_band_eV": null, "below_conduction_band_eV": null}, {"charges": "0/-1", "above_valence_band_eV": null, "below_conduction_band_eV": null}]}, "structure": {"cell": {"a": 6.689, "c": 4.44}, "sites": [["Li", "8h", 0.1854, 0.4191, 0], ["U", "2a", 0, 0, 0], ["O", "2b", 0, 0, 0.5], ["O", "8h", 0.0868, 0.7112, 0]], "relaxed_in": "r²SCAN", "starting_structure": "a calculated one from the Materials Project"}, "ground_state": {"method": "r²SCAN", "program": "our DFT code", "energy_above_hull_meV_per_atom": 0, "magnetic_order": "none"}, "notes_on_the_results": {"notes": ["VASP then ran HSE06 on three of the defect's structures and on the perfect cell, with the atoms held. Those are the states that were stable in r²SCAN or might become so, and the hybrid hasn't tested any other charge. The valence-band top is the perfect cell's highest level, moved by r²SCAN's step from its k-point to the true top, and the gap of 4.0 eV is HSE06's by our DFT code. These values leave out spin–orbit coupling, which narrows the ground state's gap by 0.42 eV.", "As the Fermi level rises through the gap, the defect's charge seems to go from +1 to 0, then −1. (+1/0) isn't settled: at a charge of 0, the study in r²SCAN, with self-interaction taken out, traps its hole, and the hybrid binds it less than that study does, and by under 0.6 eV if at all, on a structure from that study. The charge of +1 may not be stable at all, since the state at a charge of 0 may lie lower. (0/−1) isn't settled: at a charge of 0, the study in r²SCAN, with self-interaction taken out, traps its hole, and the hybrid binds it less than that study does, and by under 0.6 eV if at all, on a structure from that study. Whatever that state's energy, the charges +1 and −1 cross 0.29 eV above the valence-band top and 3.74 eV below the conduction-band bottom, so the acceptor level is at least that deep.", "Counting from the valence-band top, the study from r²SCAN's energies, in the same gap, has (0/−1) at 0.85 eV. That study's energy at a charge of 0 isn't plain r²SCAN's, whose self-interaction tends to spread a carrier. The trapped hole's energy is taken from its orbital, as calculated in the same structure without that carrier.", "At a charge of −1, its 6 nearest O (at first 2.02 to 2.33 Å away) move about 0.1 Å outwards. At a charge of +1, one O atom nearby moves 1.0 Å towards the site, and then has 1 O at 1.47 Å, while one other O atom moves 0.7 Å towards the site.", "With self-interaction taken out, the study in r²SCAN traps a hole 0.85 eV from the valence-band top, at a charge of 0. Methods can differ by half an eV or more on such a carrier, even on one structure.", "Much of the conduction-band bottom lies on U, whose 5f levels r²SCAN misplaces, so the defect's levels are less sure than usual.", "These further numbers aren't settled. A state at a charge of 0 isn't counted, since a carrier is bound less than in r²SCAN with its self-interaction taken out. If it is counted, then by HSE06's own states, at +1, 0 and −1, (+1/0) lies 0.06 eV above the valence-band top, and (0/−1) lies 0.52 eV above the valence-band top.", "No starting structure put a second hole into the first one's distortion, so a state with two may lie lower than any here, which would deepen its level or add one.", "HSE06 often makes so wide a gap too narrow, by a few tenths of an eV or, in the widest, by over 2 eV, so levels may lie further from one edge or both than is given, and one just inside the true gap may be missed.", "The remaining notes are on the crystal's structure and ground state.", "Learned potentials relaxed some other structures of this formula and put them higher, and DFT didn't calculate them, so one may still be lower."]}, "run_times": {"this_property": ["Our DFT code, r²SCAN single point (10 atoms, 96 k-points): 4 s on 4 vCPUs (AMD EPYC).", "Our DFT code, HSE06 single point with band energies (10 atoms, 5×5×5 k-mesh, bands at 5 k-points): 42 s on 16 vCPUs (AMD EPYC).", "Our DFT code, r²SCAN single point with band energies (10 atoms, 7×7×7 k-mesh, bands at 4 k-points): 9 s on 4 vCPUs (AMD EPYC).", "Our DFT code, r²SCAN DFPT Γ-point phonons, permittivity and Born charges with their ground state (10 atoms, 160 k-points, 640-point k-mesh for the field's response in a reduced basis, 1,024-point k-mesh for the sum of the electric susceptibility): 1.9 min on 16 vCPUs (AMD EPYC).", "pydefect, finite-size charge corrections, 16 runs: 2 to 6 s each on 4 vCPUs, summing to 52 s.", "Its runs, timed or not, include those on the perfect crystal, and the semilocal search for the defect's structures."]}}